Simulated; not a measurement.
{"formula": "FeTiO3", "space_group": "P1", "property": "a magnetic insulator's quasiparticle gap, and each spin's band edges", "method": {"name": "spin-polarised G₀W₀, starting from the crystal as relaxed in r²SCAN+U (U = 2.5 eV on Fe and 1.4 eV on Ti)", "program": "VASP 6.6.1; our DFT code", "settings": {"start": "HSE06"}, "as_run": ["G₀W₀ from HSE06, by VASP, on its structure and magnetic order from r²SCAN+U, with the screening's full dependence on frequency and without spin–orbit coupling or phonons. The d orbitals of Fe are filled as in the ground state, but neither HSE06 nor G₀W₀ has a U.", "The shifts are those of like states in self-consistent r²SCAN+U, at the edges' k-points and others near them in energy. That run has a U of 4 eV, starts from the collinear filling of the d orbitals, and tries no other."], "by_quantity": ["band gap, least direct gap: G₀W₀ from HSE06", "band gap: G₀W₀ from HSE06 with spin–orbit coupling"], "spin_orbit_shift_from": {"band gap": "r²SCAN+U"}, "in_general": "One step of many-body perturbation theory corrects each spin's band edges, in the ground state's magnetic order. Multiplets and phonons are left out, as is spin–orbit coupling unless named. Against 15 magnets' measured, mostly optical gaps, G₀W₀ from r²SCAN missed by 0.35 eV on average. From HSE06 it was near for Mn²⁺, and otherwise 0.8–1.8 eV too wide. In one more, nearly gapless in r²SCAN, both were far too narrow. VASP calculates every self-energy. Our own scripts extrapolate its results in mesh and basis, carry the basis's effect from state to state by a fit, interpolate between k-points, and add spin–orbit shifts from r²SCAN+U, or else PBEsol+U.", "caveats": ["In tests on several magnets, a second GW code with other pseudopotentials gave gaps up to 0.6 eV wider or narrower, which the stated numerical error doesn't cover."]}, "notes": ["G₀W₀ from HSE06, by VASP, on its structure and magnetic order from r²SCAN+U, with the screening's full dependence on frequency and without spin–orbit coupling or phonons. The d orbitals of Fe are filled as in the ground state, but neither HSE06 nor G₀W₀ has a U."], "caution": "Some of these results are doubtful; see the notes after them.", "values": {"band_gap_by_G₀W₀_from_HSE06_in_eV": 2.49, "least_direct_gap_within_one_spin_by_G₀W₀_from_HSE06_in_eV": 2.56, "splitting_of_the_conduction_edge_between_the_spins_by_G₀W₀_from_HSE06_in_eV": 0, "splitting_of_the_valence_edge_between_the_spins_by_G₀W₀_from_HSE06_in_eV": 0, "edges_in_opposite_spins_by_G₀W₀_from_HSE06": false, "band_gap_of_the_HSE06_run_from_which_G₀W₀_starts_in_eV": 2.54, "margin_from_the_conduction_edge_up_to_the_lowest_empty_d_level_by_G₀W₀_from_HSE06_in_eV": 0, "band_gap_by_G₀W₀_from_HSE06_with_spin–orbit_coupling_in_eV": 2.49, "splitting_of_the_conduction_edge_between_the_spins_by_G₀W₀_from_HSE06_with_spin–orbit_coupling_in_eV": 0, "margin_from_the_conduction_edge_up_to_the_lowest_empty_d_level_by_G₀W₀_from_HSE06_with_spin–orbit_coupling_in_eV": 0}, "structure": {"cell": {"a": 5.078, "b": 5.108, "c": 5.515, "alpha": 116.76, "beta": 90.01, "gamma": 119.75}, "sites": [["Fe", "1a", 0, 0, 0], ["Fe", "1a", 0.2949, 0.5789, 0.8706], ["Ti", "1a", 0.501, 0.9979, 0.497], ["Ti", "1a", 0.7912, 0.5811, 0.374], ["O", "1a", 0.0818, 0.7764, 0.1919], ["O", "1a", 0.2027, 0.8017, 0.6663], ["O", "1a", 0.426, 0.5145, 0.2059], ["O", "1a", 0.585, 0.4562, 0.6677], ["O", "1a", 0.6946, 0.1242, 0.2058], ["O", "1a", 0.8633, 0.0686, 0.6753]], "relaxed_in": "r²SCAN+U (U = 2.5 eV on Fe and 1.4 eV on Ti)", "starting_structure": "a measured one from the Crystallography Open Database"}, "notes_on_the_results": {"notes": ["Band gap by G₀W₀: 2.49 eV, indirect. The least direct gap is 2.56 eV. That is in the zone of the magnetic cell, which is twice as large as the crystal's primitive cell and folds its bands.", "By their charge within the atoms' spheres, at the nearest k-points that were calculated, the states at the top are 82% Fe d, and those at the bottom 63% Ti d. In these runs HSE06's own gap is 2.54 eV. The electrons' permittivity ε∞, in the RPA on HSE06's orbitals, is 4.6 on the finest mesh. The quasiparticles' weights Z are 0.71 at the top and 0.75 at the bottom.", "Convergence: meshes of 8 and 12 k-points, with the screening and the empty bands cut off at 100 eV, put the two edge states 2.54 eV apart. Extrapolating the mesh changes that by −0.01 eV, and extrapolating the basis by −0.04 eV. These steps are numerical, and only their sum is G₀W₀'s gap. The basis's effect was found by G₀W₀ from r²SCAN+U on a coarse mesh, in the chemical cell with parallel spins, with cutoffs of up to 400 eV, and carried to these states by a fit on their orbitals. The gap's numerical error is about ±0.17 eV, mostly from the basis.", "With spin–orbit coupling and the spins along c, the gap is 2.49 eV. The shifts are those of like states in self-consistent r²SCAN+U, at the edges' k-points and others near them in energy. That run has a U of 4 eV, starts from the collinear filling of the d orbitals, and tries no other."], "on_the_method": {"caveats": ["Its least direct gap is in the zone of its magnetic cell, which is larger than the crystal's primitive cell and folds its bands, so an indirect gap can appear direct.", "The gap's numerical error is about ±0.17 eV, mostly from the basis."], "uncertainty_of_the_calculation": {"band gap": "0.17 eV"}}}, "run_times": {"this_calculation": ["Our DFT code, r²SCAN+U single point with band energies (20 atoms, 192 k-points, bands at 4 k-points, spin-polarised): 33 s on 16 vCPUs (AMD EPYC)."]}}